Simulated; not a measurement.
{"formula": "Sc3CuZn3", "space_group": "Imm2", "property": "plasma frequency and Fermi velocity", "method": {"name": "r²SCAN", "program": "The DFT code and BoltzTraP2 26.3.1", "known_error": "In our tests on 28 metals, its plasma frequencies missed the measured ones by 13% in the median and were mostly too high, most of all in the magnets Fe and FeSn, at 1.7 and 2.6 times the measured."}, "notes": ["BoltzTraP2 interpolated the bands from 282 irreducible k-points. The sums over the Fermi surface are at 300 K, without spin–orbit coupling. The plasma frequency is Drude's, unscreened. All electrons are taken to have one mean free path λ, which isn't calculated. Correlations that make electrons heavier are left out.", "These are the figures of the magnetic order that is given, and can change much with that order."], "caution": "The crystal's structure or ground state is in some doubt; see the notes after the results.", "structure": {"cell": {"a": 3.264, "b": 4.262, "c": 18.035}, "sites": [["Sc", "2a", 0, 0, 0], ["Sc", "2a", 0, 0, 0.3882], ["Sc", "2b", 0, 0.5, 0.1861], ["Cu", "2b", 0, 0.5, 0.6237], ["Zn", "2a", 0, 0, 0.5505], ["Zn", "2a", 0, 0, 0.8322], ["Zn", "2b", 0, 0.5, 0.7569]], "relaxed_in": "r²SCAN", "starting_structure": "a calculated one from the Alexandria database"}, "values": {"plasma_frequency_eV": 3.54, "rms_fermi_velocity_1e5_m_per_s": 3.6, "resistivity_times_mean_free_path_1e-16_ohm_m2": 15.5, "lowest_plasma_frequency_eV": 2.35, "highest_plasma_frequency_eV": 4.63, "resistivity_times_mean_free_path_along_best_axis_1e-16_ohm_m2": 9.93, "resistivity_times_mean_free_path_along_worst_axis_1e-16_ohm_m2": 37.7, "spin_polarisation_of_current_percent": 13}, "ground_state": {"method": "r²SCAN", "program": "dft", "energy_above_hull_meV_per_atom": 59, "magnetic_order": "ferromagnetic"}, "notes_on_the_results": {"notes": ["The plasma frequency is 4.63 eV along a, 3.27 along b and 2.35 along c, with a root mean square of 3.54.", "The resistivity times λ is 9.93 × 10⁻¹⁶ Ω m² along a, 15.2 along b and 37.7 along c, with a harmonic mean of 15.5.", "The mean plasma frequency is 2.66 eV for the majority spin and 2.34 eV for the minority spin, which add in squares. In these sums the two spins have 0.39 and 0.27 states per eV and atom, with root-mean-square velocities of 3.51 and 3.71 × 10⁵ m/s. With one relaxation time, the current's spin polarisation is 13%, in favour of the majority spin.", "The remaining notes are on the crystal's structure and ground state.", "DFT often gives a metal weak moments that the real one lacks, so this one's may not be real."]}, "run_times": {"this_property": ["r²SCAN single point with band energies, 3 runs (7 atoms, 720 k-points, spin-polarised): from 39 s (bands at 120 k-points) to 45 s (bands at 320 k-points) on 16 vCPUs (AMD EPYC), summing to 2.1 min.", "BoltzTraP2, band interpolation and Boltzmann transport, 2 runs (7 atoms, 16 bands): 8 s (120 irreducible k-points) and 9 s (282 irreducible k-points) on 4 vCPUs (AMD EPYC).", "Together these used 34 vCPU-minutes."]}}